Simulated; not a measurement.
{"formula": "Y4N2S3", "space_group": "C2/m", "property": "lattice thermal conductivity", "of": {"temperature_K": 600}, "method": {"name": "the phonons' Boltzmann equation with three-phonon, four-phonon and isotope scattering, and wave-like tunnelling between branches, on forces from r²SCAN", "program": "The DFT code, phono3py 4.13 and FourPhonon 1.3, with our own scripts for the force constants", "known_error": "In our test of r²SCAN near 300 K on 44 crystals that are bonded in three dimensions, it lay typically 13% above single crystals' measured values and 50% above polycrystals', and one in ten was off by a factor of 2."}, "notes": ["The crystal is taken as perfectly ordered, and any mixing of its elements on one kind of site, as in a solid solution, would usually lower the conductivity, and greatly if their masses differ widely.", "The conductivity is a mean over directions, for the perfect lattice as it is at 0 K, whether or not that survives to this temperature.", "The force constants were fitted to the forces in 158 randomly displaced supercells, with Born charges found by perturbation theory with r²SCAN.", "The strongest bonds set the cubic forces' share, which says little of a loosely held atom.", "The carriers' medians are weighted by the heat that each mode carries, and that of the free path needn't be the product of the other two. These medians follow whichever modes still carry the heat, so more scattering can raise them.", "The carriers' speed along a direction is only its part that way, and the figures that name no direction are of the mean.", "Branches are counted from the lowest at each wavevector.", "The phonons' mesh has 1,050 wavevectors, and a listed mode's share of the heat is that of all its equivalent wavevectors together. The modes nearest Γ also stand for the longer waves that the mesh misses, so their shares, and those of the lowest frequencies, depend on the mesh.", "Tunnelling between branches is in the conductivity, and is left out of the shares of the heat and of the medians.", "An element's sites are numbered in the order in which the structure lists them.", "Wavevectors q are in the reciprocal axes of the conventional cell.", "The remaining notes are on the crystal's structure and ground state.", "The gap in r²SCAN is typically 20 to 30% too narrow, by our tests."], "caution": "The crystal's structure or ground state is in some doubt; see the notes after the results.", "structure": {"cell": {"a": 12.925, "b": 3.832, "c": 9.854, "beta": 128.43}, "sites": [["Y", "4i", 0.2401, 0, 0.3518], ["Y", "4i", 0.437, 0, 0.1461], ["N", "4i", 0.3566, 0, 0.6388], ["S", "2a", 0, 0, 0], ["S", "4i", 0.1734, 0, 0.7833]], "relaxed_in": "r²SCAN", "starting_structure": "a calculated one from the Materials Project"}, "values": {"conductivity_W_per_m_K": 4.4, "conductivity_by_axis_W_per_m_K": {"a": 3.4, "b": 6.5, "c": 3.5}, "principal_conductivities_W_per_m_K": [3.2, 3.5, 6.5], "isotopically_pure_conductivity_W_per_m_K": 4.4, "conductivity_in_100_nm_grains_W_per_m_K": 3.2, "conductivity_by_axis_within_one_100_nm_grain_W_per_m_K": {"a": 2.3, "b": 4.9, "c": 2.5}, "frequency_below_which_heat_is_carried_in_100_nm_grains_cm-1": {"50%": 82, "90%": 199}, "percent_of_heat_by_the_lowest_three_branches_in_100_nm_grains": 68, "lattice_thermal_diffusivity_mm2_per_s": 2.4, "isochoric_heat_capacity_MJ_per_m3_K": 1.87, "heat_carriers": {"median_free_path_nm": 26, "median_speed_km_per_s": 3.0, "median_lifetime_ps": 8.1, "percent_of_heat_capacity_that_carries_half_the_heat": 1.5}, "heat_carriers_along_the_best_direction": {"median_speed_km_per_s": 2.4, "median_lifetime_ps": 7.5, "percent_of_heat_capacity_that_carries_half_the_heat": 1.3}, "heat_carriers_along_the_worst_direction": {"median_speed_km_per_s": 2.1, "median_lifetime_ps": 8.2, "percent_of_heat_capacity_that_carries_half_the_heat": 0.71}, "frequency_below_which_heat_is_carried_cm-1": {"50%": 70, "90%": 170}, "percent_of_heat_by_frequency_cm-1": {"0 to 50": 29, "50 to 100": 45, "100 to 150": 14, "150 to 200": 5, "200 to 250": 1, "250 to 300": 1, "300 to 350": 0, "over 350": 5}, "percent_of_heat_by_branch": {"1": 30, "2": 24, "3": 23, "4": 5, "5": 4, "6": 2, "7 to 27": 14}, "modes_that_carry_the_most_heat": [{"branch": 2, "at": "q = (1/5, 1/15, −1/7)", "equivalent_wavevectors": 4, "frequency_cm-1": 28, "speed_km_per_s": 3.4, "lifetime_ps": 91, "percent_of_heat": 3.2}, {"branch": 1, "at": "q = (0, 1/15, 0)", "equivalent_wavevectors": 2, "frequency_cm-1": 19, "speed_km_per_s": 3.3, "lifetime_ps": 95, "percent_of_heat": 2.0}, {"branch": 3, "at": "q = (1/5, 0, −1/7)", "equivalent_wavevectors": 2, "frequency_cm-1": 34, "speed_km_per_s": 6.0, "lifetime_ps": 28, "percent_of_heat": 1.7}, {"branch": 1, "at": "q = (1/5, 1/15, −1/7)", "equivalent_wavevectors": 4, "frequency_cm-1": 25, "speed_km_per_s": 3.1, "lifetime_ps": 55, "percent_of_heat": 1.6}, {"branch": 1, "at": "q = (1/5, 0, −1/7)", "equivalent_wavevectors": 2, "frequency_cm-1": 16, "speed_km_per_s": 3.0, "lifetime_ps": 110, "percent_of_heat": 1.6}, {"branch": 3, "at": "q = (0, 1/15, 1/7)", "equivalent_wavevectors": 4, "frequency_cm-1": 51, "speed_km_per_s": 5.8, "lifetime_ps": 14, "percent_of_heat": 1.5}, {"branch": 3, "at": "q = (0, 1/15, 0)", "equivalent_wavevectors": 2, "frequency_cm-1": 38, "speed_km_per_s": 6.4, "lifetime_ps": 19, "percent_of_heat": 1.5}, {"branch": 3, "at": "q = (1/5, 1/15, 0)", "equivalent_wavevectors": 4, "frequency_cm-1": 51, "speed_km_per_s": 5.8, "lifetime_ps": 13, "percent_of_heat": 1.3}], "heat_capacity_weighted_anharmonic_linewidth_percent_of_frequency": 2.4, "cubic_forces_at_classical_thermal_displacements_percent_of_harmonic": 20, "four_phonon_percent_of_heat_carrying_phonons_scattering": 11, "tunnelling_percent_of_conductivity": 5}, "ground_state": {"method": "r²SCAN", "program": "dft", "energy_above_hull_meV_per_atom": 0, "magnetic_order": "none"}, "notes_on_the_results": {"notes": ["The direction of the lowest principal value lies 4° from the normal to b and c.", "The conductivity would be 14% higher without four-phonon scattering, and 1% lower in the relaxation-time approximation.", "Our own correction for the longest sound waves, which phono3py's mesh samples poorly, gives 9% of the conductivity.", "The grains' walls are taken to scatter every phonon. The conductivity in grains includes 0.21 W/(m K) of tunnelling, which was calculated again with the walls' scattering added to the modes' widths. The values by axis within one grain include tunnelling.", "Tunnelling isn't calculated again for the mean values without four-phonon scattering and with one isotope of each element, but is held at 0.21 W/(m K).", "By the fitted force constants, the lowest optical mode at Γ is 104 cm⁻¹, moving the atoms mostly along a, with 81% of its kinetic energy on Y (53% on Y1 and 29% on Y2) and 14% on S (14% on S2); and the lowest mode of the waves that double the cell, at q = (1, 0, 1/2), is 53 cm⁻¹, with 84% of its kinetic energy on Y (49% on Y1 and 35% on Y2). A mode can be low because its atoms are heavy, so these shares needn't show which atom is held most loosely.", "A separate calculation of its harmonic spectrum, by frozen waves, found no imaginary mode at its own wavevectors.", "The remaining notes are on the crystal's structure and ground state.", "Learned potentials relaxed some other structures of this formula and put them higher, and DFT didn't calculate them, so one may still be lower."]}, "run_times": {"this_property": ["Drawing of randomly displaced supercells: 2 s on 4 vCPUs (AMD EPYC).", "r²SCAN single point, 88 runs: from 7 s (36 atoms, 12 k-points) to 21 s (45 atoms, 3×3×3 k-mesh) on 16 vCPUs (AMD EPYC), summing to 15 min.", "r²SCAN single point, 74 runs: from 9 s (27 atoms, 2×2×2 k-mesh) to 28 s (36 atoms, 9 k-points) on 4 vCPUs (AMD EPYC), summing to 22 min.", "r²SCAN DFPT permittivity and Born charges with their ground state (9 atoms, 108 k-points, further k-points of its own for the field's response): 18 s on 16 vCPUs (AMD EPYC).", "phono3py and FourPhonon, phonon Boltzmann transport with three-phonon scattering and randomly sampled four-phonon processes, after a fit of force constants to given forces (9 atoms, 1,050 three-phonon q-points): 4.9 min on 16 vCPUs (AMD EPYC).", "Together these used 6.9 vCPU-hours."]}}